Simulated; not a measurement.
{"material": "amorphous Al₀.₆Ga₀.₄O₁.₅ on 4H-SiC", "family": "amorphous insulators on GaN and silicon carbide", "design": {"channel": "4H-SiC", "host": "Al", "guest": "Ga", "share": 0.4, "nitrogen": 0}, "what": "one periodic stack of amorphous Al₀.₆Ga₀.₄O₁.₅ and 4H-SiC(0001), with two interfaces", "formula": "Al28Ga18C120H24O81Si120", "method": "Quenched from the melt with the learned potential PET-MAD, and partly relaxed in r²SCAN with the channel's inner planes held. The barriers use this stack's line-up, HSE06 edges for the channel, and dielectric-dependent PBE0 edges for the vibrating glass. The channel is two mirrored halves, whose backs are capped with hydrogen and face each other across a gap.", "check_against_measurements": {"summary": "Barriers for holes were compared with 18 photoemission values from three groups, mostly of simple oxides on GaN. A change of insulator within one group's values was 0.63 eV off, against 1.03 eV for predicting no change, but among the metal oxides alone it was hardly better than predicting no change. Barriers for electrons failed the same check (1.6 eV off, no better than no change), and oxynitrides, the interface's own dipole and the other properties are unchecked.", "properties": {"barrier for holes": {"bar": "missed, with an error in a change of 0.63 eV, where 0.5 was allowed and predicting no change gives 1.03", "least_change_taken_as_resolved": "0.65 eV"}}, "failed": {"barrier for electrons": "an error in a change of 1.63 eV, against a bar of 0.50 and 1.60 for predicting no change"}}, "known_limit": "Against 12 measured cases on GaN and SiC, ten of this method's conduction edges were within about 0.8 eV, as often high as low. MgO's was about 3 eV too low, and that of an oxide of Al and Ti 1.5 eV too high. So a change in the barrier for electrons between insulators was no better than predicting none.", "caveats": ["By our own rule, a cell is partly crystallised if its cations' strongest Bragg peak is over half a perfect crystal's. Glassy ones have 0.15 to 0.4 of it, and some lie between.", "The hybrid's gaps of these glasses can miss those of real films by about 2 eV either way. Silica's is 9.9 eV against a measured 8.9 (Afanas'ev and Stesmans, 2000), and MgO's barriers on GaN are 2.3 eV for holes and 0.1 for electrons, against a measured 1.2 and 2.8 (Supardan and colleagues, 2019)."], "against_photoemission": "This very pair wasn't compared. In the check's Al₂O₃ on 4H-SiC, the insulator's conduction edge over the channel's valence edge is 0.82 eV below one group's measured value, and the barrier for holes is 0.71 eV above one group's measured value. This design may miss by another amount.", "quench_ps": 13.8, "partly_crystallised": false, "strongest_bragg_peak_of_the_cations": 0.291, "barriers_ev": {"electrons": 0.461, "holes": 2.486}, "r2scan_gap_at_one_k_point_ev": 2.251, "largest_force_left_ev_angstrom": 0.167, "structure_from_learned_potential": {"lattice_angstrom": [[9.228, 5.328, 0.0], [-9.228, 5.328, 0.0], [0.0, 0.0, 44.959]], "sites_fractional": [["Si", 0.003, 0.5044, 0.6089], ["Si", 0.1677, 0.839, 0.6092], ["Si", 0.0014, 0.0033, 0.6089], ["Si", 0.1648, 0.3328, 0.6106], ["Si", 0.3353, 0.6698, 0.6097], ["Si", 0.3331, 0.1707, 0.609], ["Si", 0.5064, 0.5031, 0.6112], ["Si", 0.67, 0.8379, 0.6097], ["Si", 0.4992, 0.0025, 0.6085], ["Si", 0.6715, 0.3364, 0.6096], ["Si", 0.8387, 0.6703, 0.6095], ["Si", 0.8336, 0.1672, 0.6094], ["C", 0.1685, 0.6709, 0.5956], ["C", 0.3338, 0.0039, 0.5951], ["C", 0.1669, 0.1696, 0.5954], ["C", 0.3354, 0.4996, 0.5973], ["C", 0.5024, 0.8363, 0.5956], ["C", 0.5035, 0.3361, 0.5964], ["C", 0.6697, 0.6695, 0.5965], ["C", 0.8353, 0.0031, 0.5953], ["C", 0.6686, 0.1692, 0.5956], ["C", 0.8356, 0.503, 0.5955], ["C", 0.0006, 0.8366, 0.5951], ["C", 0.001, 0.3357, 0.5961], ["Si", 0.167, 0.6676, 0.5536], ["Si", 0.3332, 0.0006, 0.5533], ["Si", 0.1665, 0.1673, 0.5534], ["Si", 0.3337, 0.4995, 0.5543], ["Si", 0.5004, 0.8338, 0.5536], ["Si", 0.5006, 0.3339, 0.5539], ["Si", 0.6669, 0.6669, 0.554], ["Si", 0.8335, 0.0004, 0.5534], ["Si", 0.667, 0.1672, 0.5535], ["Si", 0.8335, 0.5005, 0.5534], ["Si", 0.9998, 0.8337, 0.5533], ["Si", 0.0004, 0.3337, 0.5537], ["C", 0.1667, 0.5, 0.5397], ["C", 0.3333, 0.8333, 0.5397], ["C", 0.1667, 1.0, 0.5397], ["C", 0.3333, 0.3333, 0.5397], ["C", 0.5, 0.6667, 0.5397], ["C", 0.5, 0.1667, 0.5397], ["C", 0.6667, 0.5, 0.5397], ["C", 0.8333, 0.8333, 0.5397], ["C", 0.6667, 1.0, 0.5397], ["C", 0.8333, 0.3333, 0.5397], ["C", 0.0, 0.6667, 0.5397], ["C", 0.0, 0.1667, 0.5397], ["Si", 0.1667, 0.5, 0.4975], ["Si", 0.3333, 0.8333, 0.4975], ["Si", 0.1667, 1.0, 0.4975], ["Si", 0.3333, 0.3333, 0.4975], ["Si", 0.5, 0.6667, 0.4975], ["Si", 0.5, 0.1667, 0.4975], ["Si", 0.6667, 0.5, 0.4975], ["Si", 0.8333, 0.8333, 0.4975], ["Si", 0.6667, 1.0, 0.4975], ["Si", 0.8333, 0.3333, 0.4975], ["Si", 0.0, 0.6667, 0.4975], ["Si", 0.0, 0.1667, 0.4975], ["C", 0.1667, 0.6667, 0.4835], ["C", 0.3333, 0.0, 0.4835], ["C", 0.1667, 0.1667, 0.4835], ["C", 0.3333, 0.5, 0.4835], ["C", 0.5, 0.8333, 0.4835], ["C", 0.5, 0.3333, 0.4835], ["C", 0.6667, 0.6667, 0.4835], ["C", 0.8333, 0.0, 0.4835], ["C", 0.6667, 0.1667, 0.4835], ["C", 0.8333, 0.5, 0.4835], ["C", 0.0, 0.8333, 0.4835], ["C", 0.0, 0.3333, 0.4835], ["Si", 0.1667, 0.6667, 0.4415], ["Si", 0.3333, 0.0, 0.4415], ["Si", 0.1667, 0.1667, 0.4415], ["Si", 0.3333, 0.5, 0.4415], ["Si", 0.5, 0.8333, 0.4415], ["Si", 0.5, 0.3333, 0.4415], ["Si", 0.6667, 0.6667, 0.4415], ["Si", 0.8333, 0.0, 0.4415], ["Si", 0.6667, 0.1667, 0.4415], ["Si", 0.8333, 0.5, 0.4415], ["Si", 0.0, 0.8333, 0.4415], ["Si", 0.0, 0.3333, 0.4415], ["C", 1.0, 0.5, 0.4276], ["C", 0.1667, 0.8333, 0.4276], ["C", 0.0, 0.0, 0.4276], ["C", 0.1667, 0.3333, 0.4276], ["C", 0.3333, 0.6667, 0.4276], ["C", 0.3333, 0.1667, 0.4276], ["C", 0.5, 0.5, 0.4276], ["C", 0.6667, 0.8333, 0.4276], ["C", 0.5, 1.0, 0.4276], ["C", 0.6667, 0.3333, 0.4276], ["C", 0.8333, 0.6667, 0.4276], ["C", 0.8333, 0.1667, 0.4276], ["Si", 1.0, 0.5, 0.3855], ["Si", 0.1667, 0.8333, 0.3855], ["Si", 0.0, 0.0, 0.3855], ["Si", 0.1667, 0.3333, 0.3855], ["Si", 0.3333, 0.6667, 0.3855], ["Si", 0.3333, 0.1667, 0.3855], ["Si", 0.5, 0.5, 0.3855], ["Si", 0.6667, 0.8333, 0.3855], ["Si", 0.5, 1.0, 0.3855], ["Si", 0.6667, 0.3333, 0.3855], ["Si", 0.8333, 0.6667, 0.3855], ["Si", 0.8333, 0.1667, 0.3855], ["C", 0.1667, 0.6667, 0.3715], ["C", 0.3333, 0.0, 0.3715], ["C", 0.1667, 0.1667, 0.3715], ["C", 0.3333, 0.5, 0.3715], ["C", 0.5, 0.8333, 0.3715], ["C", 0.5, 0.3333, 0.3715], ["C", 0.6667, 0.6667, 0.3715], ["C", 0.8333, 0.0, 0.3715], ["C", 0.6667, 0.1667, 0.3715], ["C", 0.8333, 0.5, 0.3715], ["C", 0.0, 0.8333, 0.3715], ["C", 0.0, 0.3333, 0.3715], ["H", 0.1667, 0.6667, 0.3477], ["H", 0.3333, 0.0, 0.3477], ["H", 0.1667, 0.1667, 0.3477], ["H", 0.3333, 0.5, 0.3477], ["H", 0.5, 0.8333, 0.3477], ["H", 0.5, 0.3333, 0.3477], ["H", 0.6667, 0.6667, 0.3477], ["H", 0.8333, 0.0, 0.3477], ["H", 0.6667, 0.1667, 0.3477], ["H", 0.8333, 0.5, 0.3477], ["H", 0.0, 0.8333, 0.3477], ["H", 0.0, 0.3333, 0.3477], ["Si", 0.0021, 0.5072, 0.9976], ["Si", 0.1629, 0.8359, 0.9996], ["Si", 0.0038, 0.0038, 0.0028], ["Si", 0.1612, 0.3306, 0.9975], ["Si", 0.3312, 0.6725, 0.9989], ["Si", 0.3368, 0.1713, 0.9991], ["Si", 0.5021, 0.5012, 0.9988], ["Si", 0.6614, 0.8296, 0.9997], ["Si", 0.5011, 0.0028, 0.9995], ["Si", 0.6675, 0.3363, 0.9999], ["Si", 0.8344, 0.6752, 0.9981], ["Si", 0.8332, 0.1672, 0.0017], ["C", 0.1662, 0.6702, 0.0137], ["C", 0.3342, 0.002, 0.0127], ["C", 0.1699, 0.1717, 0.0142], ["C", 0.3309, 0.5017, 0.011], ["C", 0.4982, 0.8357, 0.0136], ["C", 0.5017, 0.3359, 0.0143], ["C", 0.666, 0.6673, 0.0137], ["C", 0.8318, 0.9993, 0.014], ["C", 0.6665, 0.1678, 0.014], ["C", 0.8345, 0.5056, 0.0121], ["C", 0.9995, 0.8358, 0.0151], ["C", 0.9994, 0.3368, 0.013], ["Si", 0.1664, 0.6671, 0.0557], ["Si", 0.3336, 0.0003, 0.0555], ["Si", 0.1679, 0.1683, 0.056], ["Si", 0.3325, 0.5001, 0.0548], ["Si", 0.4992, 0.8336, 0.0559], ["Si", 0.5004, 0.334, 0.0559], ["Si", 0.6667, 0.6665, 0.0556], ["Si", 0.8327, 0.9994, 0.0562], ["Si", 0.6662, 0.1667, 0.0562], ["Si", 0.8337, 0.5015, 0.055], ["Si", 0.9997, 0.8332, 0.0564], ["Si", 0.0004, 0.3346, 0.0555], ["C", 0.1667, 0.5, 0.0699], ["C", 0.3333, 0.8333, 0.0699], ["C", 0.1667, 1.0, 0.0699], ["C", 0.3333, 0.3333, 0.0699], ["C", 0.5, 0.6667, 0.0699], ["C", 0.5, 0.1667, 0.0699], ["C", 0.6667, 0.5, 0.0699], ["C", 0.8333, 0.8333, 0.0699], ["C", 0.6667, 1.0, 0.0699], ["C", 0.8333, 0.3333, 0.0699], ["C", 0.0, 0.6667, 0.0699], ["C", 0.0, 0.1667, 0.0699], ["Si", 0.1667, 0.5, 0.112], ["Si", 0.3333, 0.8333, 0.112], ["Si", 0.1667, 1.0, 0.112], ["Si", 0.3333, 0.3333, 0.112], ["Si", 0.5, 0.6667, 0.112], ["Si", 0.5, 0.1667, 0.112], ["Si", 0.6667, 0.5, 0.112], ["Si", 0.8333, 0.8333, 0.112], ["Si", 0.6667, 1.0, 0.112], ["Si", 0.8333, 0.3333, 0.112], ["Si", 0.0, 0.6667, 0.112], ["Si", 0.0, 0.1667, 0.112], ["C", 0.1667, 0.6667, 0.126], ["C", 0.3333, 0.0, 0.126], ["C", 0.1667, 0.1667, 0.126], ["C", 0.3333, 0.5, 0.126], ["C", 0.5, 0.8333, 0.126], ["C", 0.5, 0.3333, 0.126], ["C", 0.6667, 0.6667, 0.126], ["C", 0.8333, 0.0, 0.126], ["C", 0.6667, 0.1667, 0.126], ["C", 0.8333, 0.5, 0.126], ["C", 0.0, 0.8333, 0.126], ["C", 0.0, 0.3333, 0.126], ["Si", 0.1667, 0.6667, 0.168], ["Si", 0.3333, 0.0, 0.168], ["Si", 0.1667, 0.1667, 0.168], ["Si", 0.3333, 0.5, 0.168], ["Si", 0.5, 0.8333, 0.168], ["Si", 0.5, 0.3333, 0.168], ["Si", 0.6667, 0.6667, 0.168], ["Si", 0.8333, 0.0, 0.168], ["Si", 0.6667, 0.1667, 0.168], ["Si", 0.8333, 0.5, 0.168], ["Si", 0.0, 0.8333, 0.168], ["Si", 0.0, 0.3333, 0.168], ["C", 1.0, 0.5, 0.1819], ["C", 0.1667, 0.8333, 0.1819], ["C", 0.0, 0.0, 0.1819], ["C", 0.1667, 0.3333, 0.1819], ["C", 0.3333, 0.6667, 0.1819], ["C", 0.3333, 0.1667, 0.1819], ["C", 0.5, 0.5, 0.1819], ["C", 0.6667, 0.8333, 0.1819], ["C", 0.5, 1.0, 0.1819], ["C", 0.6667, 0.3333, 0.1819], ["C", 0.8333, 0.6667, 0.1819], ["C", 0.8333, 0.1667, 0.1819], ["Si", 1.0, 0.5, 0.224], ["Si", 0.1667, 0.8333, 0.224], ["Si", 0.0, 0.0, 0.224], ["Si", 0.1667, 0.3333, 0.224], ["Si", 0.3333, 0.6667, 0.224], ["Si", 0.3333, 0.1667, 0.224], ["Si", 0.5, 0.5, 0.224], ["Si", 0.6667, 0.8333, 0.224], ["Si", 0.5, 1.0, 0.224], ["Si", 0.6667, 0.3333, 0.224], ["Si", 0.8333, 0.6667, 0.224], ["Si", 0.8333, 0.1667, 0.224], ["C", 0.1667, 0.6667, 0.238], ["C", 0.3333, 0.0, 0.238], ["C", 0.1667, 0.1667, 0.238], ["C", 0.3333, 0.5, 0.238], ["C", 0.5, 0.8333, 0.238], ["C", 0.5, 0.3333, 0.238], ["C", 0.6667, 0.6667, 0.238], ["C", 0.8333, 0.0, 0.238], ["C", 0.6667, 0.1667, 0.238], ["C", 0.8333, 0.5, 0.238], ["C", 0.0, 0.8333, 0.238], ["C", 0.0, 0.3333, 0.238], ["H", 0.1667, 0.6667, 0.2618], ["H", 0.3333, 0.0, 0.2618], ["H", 0.1667, 0.1667, 0.2618], ["H", 0.3333, 0.5, 0.2618], ["H", 0.5, 0.8333, 0.2618], ["H", 0.5, 0.3333, 0.2618], ["H", 0.6667, 0.6667, 0.2618], ["H", 0.8333, 0.0, 0.2618], ["H", 0.6667, 0.1667, 0.2618], ["H", 0.8333, 0.5, 0.2618], ["H", 0.0, 0.8333, 0.2618], ["H", 0.0, 0.3333, 0.2618], ["O", 0.5521, 0.83, 0.9095], ["Al", 0.0046, 0.8575, 0.9461], ["Ga", 0.3309, 0.0005, 0.6715], ["Ga", 0.8801, 0.0431, 0.8287], ["Al", 0.6737, 0.7778, 0.9287], ["O", 0.336, 0.4962, 0.7513], ["O", 0.9711, 0.93, 0.7501], ["O", 0.1584, 0.82, 0.8558], ["O", 0.6929, 0.2225, 0.7369], ["O", 0.9998, 0.5018, 0.6455], ["O", 0.0318, 0.0199, 0.8514], ["O", 0.2805, 0.3003, 0.8548], ["O", 0.8384, 0.8448, 0.6873], ["Al", 0.4591, 0.0715, 0.851], ["Al", 0.9805, 0.1141, 0.7366], ["O", 0.1969, 0.6669, 0.7436], ["Al", 0.8277, 0.0032, 0.6728], ["O", 0.5025, 0.7511, 0.7927], ["Ga", 0.9504, 0.9989, 0.8886], ["Ga", 0.6546, 0.1604, 0.669], ["O", 0.3272, 0.3314, 0.9143], ["Ga", 0.3351, 0.8341, 0.7655], ["O", 0.5334, 0.5076, 0.6481], ["O", 0.3239, 0.6926, 0.9618], ["O", 0.3259, 0.3109, 0.6931], ["O", 0.1977, 0.5178, 0.6968], ["O", 0.4894, 0.6808, 0.8521], ["Al", 0.1765, 0.3485, 0.9219], ["O", 0.9112, 0.2921, 0.8499], ["O", 0.997, 0.1397, 0.6952], ["Al", 0.6594, 0.0522, 0.7304], ["Al", 0.6695, 0.9393, 0.7827], ["Al", 0.1525, 0.0147, 0.7615], ["O", 0.8478, 0.7086, 0.9622], ["O", 0.6855, 0.8473, 0.646], ["Ga", 0.0744, 0.3792, 0.8246], ["O", 0.4939, 0.0142, 0.6448], ["O", 0.0174, 0.3328, 0.7403], ["O", 0.2309, 0.9169, 0.7467], ["Al", 0.5856, 0.8515, 0.8703], ["Al", 0.0024, 0.849, 0.6716], ["O", 0.0111, 0.0104, 0.966], ["Al", 0.8559, 0.8024, 0.7764], ["O", 0.1437, 0.8367, 0.9637], ["O", 0.7936, 0.0292, 0.749], ["O", 0.6638, 0.317, 0.9637], ["Al", 0.6831, 0.1812, 0.9461], ["Ga", 0.5026, 0.5855, 0.7766], ["Al", 0.3965, 0.2757, 0.8839], ["O", 0.6843, 0.5136, 0.6952], ["O", 0.8244, 0.1561, 0.6464], ["O", 0.0638, 0.2061, 0.8126], ["O", 0.1297, 0.3011, 0.9613], ["Ga", 0.3655, 0.696, 0.684], ["O", 0.2715, 0.7903, 0.8037], ["O", 0.5214, 0.0136, 0.961], ["O", 0.164, 0.8598, 0.6451], ["Ga", 0.5013, 0.3438, 0.6745], ["Ga", 0.6559, 0.6883, 0.676], ["O", 0.1551, 0.0062, 0.8007], ["O", 0.9504, 0.7184, 0.7955], ["Al", 0.1616, 0.6202, 0.9363], ["O", 0.8596, 0.6755, 0.6464], ["O", 0.2594, 0.5299, 0.8275], ["O", 0.5521, 0.3286, 0.9104], ["O", 0.7954, 0.8891, 0.8001], ["Ga", 0.6883, 0.5062, 0.8926], ["O", 0.5168, 0.6875, 0.6989], ["Al", 0.5431, 0.3515, 0.8235], ["Ga", 0.8761, 0.5232, 0.7886], ["Ga", 0.796, 0.3034, 0.8813], ["Al", 0.3836, 0.7319, 0.8259], ["O", 0.5146, 0.3814, 0.7477], ["O", 0.6959, 0.6543, 0.7601], ["O", 0.6829, 0.3394, 0.6468], ["O", 0.1642, 0.0028, 0.6889], ["O", 0.4707, 0.9065, 0.8492], ["O", 0.4993, 0.1731, 0.6873], ["Al", 0.685, 0.5084, 0.7363], ["Ga", 0.1272, 0.8332, 0.818], ["O", 0.3193, 0.8409, 0.6944], ["Ga", 0.8651, 0.5334, 0.6742], ["O", 0.5421, 0.4304, 0.8596], ["O", 0.8834, 0.3806, 0.6925], ["O", 0.9497, 0.4076, 0.7991], ["O", 0.3327, 0.6678, 0.6448], ["Al", 0.4035, 0.4908, 0.8435], ["O", 0.0034, 0.0091, 0.646], ["O", 0.6897, 0.0338, 0.6924], ["O", 0.726, 0.1724, 0.9103], ["O", 0.5264, 0.9372, 0.7562], ["O", 0.5086, 0.493, 0.9629], ["O", 0.3494, 0.1823, 0.9633], ["O", 0.1742, 0.5016, 0.9127], ["O", 0.0053, 0.7062, 0.6953], ["Al", 0.8654, 0.3562, 0.7326], ["O", 0.8418, 0.9364, 0.9241], ["O", 0.0193, 0.5242, 0.9618], ["O", 0.3243, 0.1803, 0.6456], ["O", 0.7745, 0.9611, 0.8641], ["O", 0.4739, 0.4632, 0.808], ["O", 0.1738, 0.1798, 0.7474], ["O", 0.678, 0.6585, 0.9043], ["Al", 0.1844, 0.4978, 0.7363], ["O", 0.1415, 0.3113, 0.6479], ["Ga", 0.3415, 0.3362, 0.7338], ["Al", 0.2029, 0.8978, 0.8907], ["Al", 0.4554, 0.3367, 0.9417], ["Ga", 0.4327, 0.8506, 0.9354], ["O", 0.7381, 0.091, 0.8075], ["Al", 0.9431, 0.107, 0.9438], ["Ga", 0.0487, 0.3914, 0.6721], ["O", 0.2584, 0.7976, 0.9152], ["O", 0.8255, 0.1561, 0.9641], ["O", 0.8424, 0.4905, 0.8831], ["O", 0.0283, 0.183, 0.9095], ["O", 0.6355, 0.8146, 0.9643], ["O", 0.4001, 0.1672, 0.8256], ["Al", 0.1868, 0.1473, 0.8297], ["Al", 0.1636, 0.7797, 0.7176], ["O", 0.6413, 0.2138, 0.8511], ["Al", 0.164, 0.1653, 0.6736], ["Al", 0.7746, 0.2631, 0.8208], ["O", 0.8481, 0.5069, 0.7471], ["O", 0.0599, 0.9075, 0.9086], ["O", 0.7052, 0.3843, 0.8064], ["O", 0.3524, 0.0808, 0.8816]]}, "structure_after_r2scan": {"lattice_angstrom": [[9.228, 5.328, 0.0], [-9.228, 5.328, 0.0], [0.0, 0.0, 44.959]], "sites_fractional": [["Si", 0.0025, 0.5018, 0.6089], ["Si", 0.1672, 0.8356, 0.6092], ["Si", 0.0007, 0.9997, 0.6087], ["Si", 0.1635, 0.3293, 0.6108], ["Si", 0.335, 0.667, 0.6097], ["Si", 0.3323, 0.1675, 0.6091], ["Si", 0.5051, 0.5, 0.6114], ["Si", 0.6693, 0.8342, 0.6098], ["Si", 0.4988, 0.9997, 0.6088], ["Si", 0.6706, 0.3335, 0.6098], ["Si", 0.8379, 0.667, 0.6095], ["Si", 0.8327, 0.1639, 0.6095], ["C", 0.1682, 0.6682, 0.5956], ["C", 0.3335, 0.0013, 0.5952], ["C", 0.1662, 0.1668, 0.5955], ["C", 0.3344, 0.4967, 0.5974], ["C", 0.5021, 0.8338, 0.5958], ["C", 0.5025, 0.3333, 0.5965], ["C", 0.6689, 0.6664, 0.5966], ["C", 0.8348, 0.0001, 0.5953], ["C", 0.6679, 0.1665, 0.5957], ["C", 0.8348, 0.5002, 0.5956], ["C", 0.0, 0.8334, 0.5952], ["C", 0.0002, 0.333, 0.5962], ["Si", 0.1669, 0.6671, 0.5537], ["Si", 0.3332, 0.0001, 0.5534], ["Si", 0.1665, 0.1669, 0.5535], ["Si", 0.3335, 0.4988, 0.5544], ["Si", 0.5005, 0.8335, 0.5537], ["Si", 0.5005, 0.3335, 0.5539], ["Si", 0.6668, 0.6665, 0.554], ["Si", 0.8334, 1.0, 0.5534], ["Si", 0.6669, 0.1667, 0.5536], ["Si", 0.8334, 0.5001, 0.5535], ["Si", 0.9997, 0.8332, 0.5534], ["Si", 0.0002, 0.3332, 0.5538], ["C", 0.1667, 0.5, 0.5397], ["C", 0.3333, 0.8333, 0.5397], ["C", 0.1667, 1.0, 0.5397], ["C", 0.3333, 0.3333, 0.5397], ["C", 0.5, 0.6667, 0.5397], ["C", 0.5, 0.1667, 0.5397], ["C", 0.6667, 0.5, 0.5397], ["C", 0.8333, 0.8333, 0.5397], ["C", 0.6667, 1.0, 0.5397], ["C", 0.8333, 0.3333, 0.5397], ["C", 0.0, 0.6667, 0.5397], ["C", 0.0, 0.1667, 0.5397], ["Si", 0.1667, 0.5, 0.4975], ["Si", 0.3333, 0.8333, 0.4975], ["Si", 0.1667, 1.0, 0.4975], ["Si", 0.3333, 0.3333, 0.4975], ["Si", 0.5, 0.6667, 0.4975], ["Si", 0.5, 0.1667, 0.4975], ["Si", 0.6667, 0.5, 0.4975], ["Si", 0.8333, 0.8333, 0.4975], ["Si", 0.6667, 1.0, 0.4975], ["Si", 0.8333, 0.3333, 0.4975], ["Si", 0.0, 0.6667, 0.4975], ["Si", 0.0, 0.1667, 0.4975], ["C", 0.1667, 0.6667, 0.4835], ["C", 0.3333, 0.0, 0.4835], ["C", 0.1667, 0.1667, 0.4835], ["C", 0.3333, 0.5, 0.4835], ["C", 0.5, 0.8333, 0.4835], ["C", 0.5, 0.3333, 0.4835], ["C", 0.6667, 0.6667, 0.4835], ["C", 0.8333, 0.0, 0.4835], ["C", 0.6667, 0.1667, 0.4835], ["C", 0.8333, 0.5, 0.4835], ["C", 0.0, 0.8333, 0.4835], ["C", 0.0, 0.3333, 0.4835], ["Si", 0.1667, 0.6667, 0.4415], ["Si", 0.3333, 0.0, 0.4415], ["Si", 0.1667, 0.1667, 0.4415], ["Si", 0.3333, 0.5, 0.4415], ["Si", 0.5, 0.8333, 0.4415], ["Si", 0.5, 0.3333, 0.4415], ["Si", 0.6667, 0.6667, 0.4415], ["Si", 0.8333, 0.0, 0.4415], ["Si", 0.6667, 0.1667, 0.4415], ["Si", 0.8333, 0.5, 0.4415], ["Si", 0.0, 0.8333, 0.4415], ["Si", 0.0, 0.3333, 0.4415], ["C", 1.0, 0.5, 0.4276], ["C", 0.1667, 0.8333, 0.4276], ["C", 0.0, 0.0, 0.4276], ["C", 0.1667, 0.3333, 0.4276], ["C", 0.3333, 0.6667, 0.4276], ["C", 0.3333, 0.1667, 0.4276], ["C", 0.5, 0.5, 0.4276], ["C", 0.6667, 0.8333, 0.4276], ["C", 0.5, 1.0, 0.4276], ["C", 0.6667, 0.3333, 0.4276], ["C", 0.8333, 0.6667, 0.4276], ["C", 0.8333, 0.1667, 0.4276], ["Si", 1.0, 0.5, 0.3855], ["Si", 0.1667, 0.8333, 0.3855], ["Si", 0.0, 0.0, 0.3855], ["Si", 0.1667, 0.3333, 0.3855], ["Si", 0.3333, 0.6667, 0.3855], ["Si", 0.3333, 0.1667, 0.3855], ["Si", 0.5, 0.5, 0.3855], ["Si", 0.6667, 0.8333, 0.3855], ["Si", 0.5, 1.0, 0.3855], ["Si", 0.6667, 0.3333, 0.3855], ["Si", 0.8333, 0.6667, 0.3855], ["Si", 0.8333, 0.1667, 0.3855], ["C", 0.1667, 0.6667, 0.3715], ["C", 0.3333, 0.0, 0.3715], ["C", 0.1667, 0.1667, 0.3715], ["C", 0.3333, 0.5, 0.3715], ["C", 0.5, 0.8333, 0.3715], ["C", 0.5, 0.3333, 0.3715], ["C", 0.6667, 0.6667, 0.3715], ["C", 0.8333, 0.0, 0.3715], ["C", 0.6667, 0.1667, 0.3715], ["C", 0.8333, 0.5, 0.3715], ["C", 0.0, 0.8333, 0.3715], ["C", 0.0, 0.3333, 0.3715], ["H", 0.1667, 0.6667, 0.3477], ["H", 0.3333, 0.0, 0.3477], ["H", 0.1667, 0.1667, 0.3477], ["H", 0.3333, 0.5, 0.3477], ["H", 0.5, 0.8333, 0.3477], ["H", 0.5, 0.3333, 0.3477], ["H", 0.6667, 0.6667, 0.3477], ["H", 0.8333, 0.0, 0.3477], ["H", 0.6667, 0.1667, 0.3477], ["H", 0.8333, 0.5, 0.3477], ["H", 0.0, 0.8333, 0.3477], ["H", 0.0, 0.3333, 0.3477], ["Si", 0.0018, 0.5044, 0.9978], ["Si", 0.1624, 0.8345, 0.0], ["Si", 0.0016, 0.002, 0.0026], ["Si", 0.1635, 0.3303, 0.9982], ["Si", 0.3301, 0.6675, 0.9997], ["Si", 0.3352, 0.1681, 0.9998], ["Si", 0.5011, 0.4983, 0.999], ["Si", 0.6602, 0.8267, 0.0002], ["Si", 0.4991, 0.9991, 1.0], ["Si", 0.6673, 0.333, 0.0001], ["Si", 0.8328, 0.6716, 0.9987], ["Si", 0.8328, 0.1648, 0.0018], ["C", 0.1657, 0.6683, 0.0138], ["C", 0.3334, 0.9996, 0.0132], ["C", 0.1682, 0.1685, 0.0143], ["C", 0.332, 0.4998, 0.0119], ["C", 0.4971, 0.8329, 0.0137], ["C", 0.5016, 0.3338, 0.0143], ["C", 0.6649, 0.6646, 0.0139], ["C", 0.8304, 0.9971, 0.0141], ["C", 0.6658, 0.1648, 0.0141], ["C", 0.8341, 0.5028, 0.0122], ["C", 0.9982, 0.8342, 0.0151], ["C", 0.999, 0.3345, 0.013], ["Si", 0.1663, 0.6668, 0.0557], ["Si", 0.3334, 0.9998, 0.0556], ["Si", 0.1675, 0.1675, 0.056], ["Si", 0.3328, 0.4997, 0.0551], ["Si", 0.499, 0.8331, 0.0559], ["Si", 0.5005, 0.3338, 0.0558], ["Si", 0.6665, 0.6659, 0.0557], ["Si", 0.8325, 0.999, 0.0562], ["Si", 0.6661, 0.1662, 0.0562], ["Si", 0.8336, 0.501, 0.0551], ["Si", 0.9995, 0.8331, 0.0564], ["Si", 0.0002, 0.3341, 0.0554], ["C", 0.1667, 0.5, 0.0699], ["C", 0.3333, 0.8333, 0.0699], ["C", 0.1667, 1.0, 0.0699], ["C", 0.3333, 0.3333, 0.0699], ["C", 0.5, 0.6667, 0.0699], ["C", 0.5, 0.1667, 0.0699], ["C", 0.6667, 0.5, 0.0699], ["C", 0.8333, 0.8333, 0.0699], ["C", 0.6667, 1.0, 0.0699], ["C", 0.8333, 0.3333, 0.0699], ["C", 0.0, 0.6667, 0.0699], ["C", 0.0, 0.1667, 0.0699], ["Si", 0.1667, 0.5, 0.112], ["Si", 0.3333, 0.8333, 0.112], ["Si", 0.1667, 1.0, 0.112], ["Si", 0.3333, 0.3333, 0.112], ["Si", 0.5, 0.6667, 0.112], ["Si", 0.5, 0.1667, 0.112], ["Si", 0.6667, 0.5, 0.112], ["Si", 0.8333, 0.8333, 0.112], ["Si", 0.6667, 1.0, 0.112], ["Si", 0.8333, 0.3333, 0.112], ["Si", 0.0, 0.6667, 0.112], ["Si", 0.0, 0.1667, 0.112], ["C", 0.1667, 0.6667, 0.126], ["C", 0.3333, 0.0, 0.126], ["C", 0.1667, 0.1667, 0.126], ["C", 0.3333, 0.5, 0.126], ["C", 0.5, 0.8333, 0.126], ["C", 0.5, 0.3333, 0.126], ["C", 0.6667, 0.6667, 0.126], ["C", 0.8333, 0.0, 0.126], ["C", 0.6667, 0.1667, 0.126], ["C", 0.8333, 0.5, 0.126], ["C", 0.0, 0.8333, 0.126], ["C", 0.0, 0.3333, 0.126], ["Si", 0.1667, 0.6667, 0.168], ["Si", 0.3333, 0.0, 0.168], ["Si", 0.1667, 0.1667, 0.168], ["Si", 0.3333, 0.5, 0.168], ["Si", 0.5, 0.8333, 0.168], ["Si", 0.5, 0.3333, 0.168], ["Si", 0.6667, 0.6667, 0.168], ["Si", 0.8333, 0.0, 0.168], ["Si", 0.6667, 0.1667, 0.168], ["Si", 0.8333, 0.5, 0.168], ["Si", 0.0, 0.8333, 0.168], ["Si", 0.0, 0.3333, 0.168], ["C", 1.0, 0.5, 0.1819], ["C", 0.1667, 0.8333, 0.1819], ["C", 0.0, 0.0, 0.1819], ["C", 0.1667, 0.3333, 0.1819], ["C", 0.3333, 0.6667, 0.1819], ["C", 0.3333, 0.1667, 0.1819], ["C", 0.5, 0.5, 0.1819], ["C", 0.6667, 0.8333, 0.1819], ["C", 0.5, 1.0, 0.1819], ["C", 0.6667, 0.3333, 0.1819], ["C", 0.8333, 0.6667, 0.1819], ["C", 0.8333, 0.1667, 0.1819], ["Si", 1.0, 0.5, 0.224], ["Si", 0.1667, 0.8333, 0.224], ["Si", 0.0, 0.0, 0.224], ["Si", 0.1667, 0.3333, 0.224], ["Si", 0.3333, 0.6667, 0.224], ["Si", 0.3333, 0.1667, 0.224], ["Si", 0.5, 0.5, 0.224], ["Si", 0.6667, 0.8333, 0.224], ["Si", 0.5, 1.0, 0.224], ["Si", 0.6667, 0.3333, 0.224], ["Si", 0.8333, 0.6667, 0.224], ["Si", 0.8333, 0.1667, 0.224], ["C", 0.1667, 0.6667, 0.238], ["C", 0.3333, 0.0, 0.238], ["C", 0.1667, 0.1667, 0.238], ["C", 0.3333, 0.5, 0.238], ["C", 0.5, 0.8333, 0.238], ["C", 0.5, 0.3333, 0.238], ["C", 0.6667, 0.6667, 0.238], ["C", 0.8333, 0.0, 0.238], ["C", 0.6667, 0.1667, 0.238], ["C", 0.8333, 0.5, 0.238], ["C", 0.0, 0.8333, 0.238], ["C", 0.0, 0.3333, 0.238], ["H", 0.1667, 0.6667, 0.2618], ["H", 0.3333, 0.0, 0.2618], ["H", 0.1667, 0.1667, 0.2618], ["H", 0.3333, 0.5, 0.2618], ["H", 0.5, 0.8333, 0.2618], ["H", 0.5, 0.3333, 0.2618], ["H", 0.6667, 0.6667, 0.2618], ["H", 0.8333, 0.0, 0.2618], ["H", 0.6667, 0.1667, 0.2618], ["H", 0.8333, 0.5, 0.2618], ["H", 0.0, 0.8333, 0.2618], ["H", 0.0, 0.3333, 0.2618], ["O", 0.5424, 0.797, 0.9105], ["Al", 0.0, 0.8491, 0.9468], ["Ga", 0.3316, 0.9917, 0.6717], ["Ga", 0.8738, 0.0157, 0.8291], ["Al", 0.6629, 0.742, 0.9308], ["O", 0.3268, 0.4706, 0.7518], ["O", 0.9667, 0.8846, 0.7501], ["O", 0.1552, 0.7983, 0.8567], ["O", 0.693, 0.1973, 0.7379], ["O", 0.998, 0.4982, 0.6457], ["O", 0.0255, 0.9929, 0.8522], ["O", 0.2726, 0.2713, 0.8556], ["O", 0.8382, 0.8352, 0.6879], ["Al", 0.4501, 0.0403, 0.8518], ["Al", 0.9637, 0.0414, 0.7331], ["O", 0.203, 0.6579, 0.7431], ["Al", 0.8255, 0.9925, 0.6715], ["O", 0.4984, 0.7232, 0.7935], ["Ga", 0.9436, 0.9738, 0.8889], ["Ga", 0.6566, 0.1546, 0.6698], ["O", 0.3193, 0.3131, 0.9142], ["Ga", 0.3371, 0.8165, 0.766], ["O", 0.5307, 0.5012, 0.6484], ["O", 0.3227, 0.6795, 0.9623], ["O", 0.3181, 0.2966, 0.6935], ["O", 0.1972, 0.5105, 0.6961], ["O", 0.4831, 0.6505, 0.8527], ["Al", 0.1665, 0.3268, 0.923], ["O", 0.9033, 0.2548, 0.8503], ["O", 0.9914, 0.1164, 0.6953], ["Al", 0.6604, 0.0282, 0.7305], ["Al", 0.6661, 0.9081, 0.7827], ["Al", 0.1482, 0.9873, 0.7628], ["O", 0.842, 0.7018, 0.9626], ["O", 0.6866, 0.84, 0.6461], ["Ga", 0.0673, 0.3492, 0.8246], ["O", 0.4941, 0.0102, 0.6452], ["O", 0.0167, 0.3419, 0.741], ["O", 0.2366, 0.9034, 0.7473], ["Al", 0.578, 0.8195, 0.8714], ["Al", 0.0024, 0.8363, 0.6712], ["O", 0.9992, 0.0034, 0.9655], ["Al", 0.849, 0.7663, 0.7778], ["O", 0.1428, 0.8383, 0.9644], ["O", 0.7897, 0.9919, 0.7479], ["O", 0.6649, 0.3119, 0.964], ["Al", 0.6743, 0.1719, 0.9461], ["Ga", 0.4919, 0.5547, 0.7773], ["Al", 0.3886, 0.2492, 0.8852], ["O", 0.6777, 0.5004, 0.6956], ["O", 0.8233, 0.1494, 0.6465], ["O", 0.0593, 0.1774, 0.8131], ["O", 0.147, 0.3127, 0.9624], ["Ga", 0.3658, 0.6873, 0.6837], ["O", 0.2698, 0.7664, 0.8042], ["O", 0.5166, 0.0045, 0.9612], ["O", 0.1625, 0.8529, 0.6452], ["Ga", 0.4939, 0.3331, 0.674], ["Ga", 0.6551, 0.6788, 0.6761], ["O", 0.1446, 0.9745, 0.8016], ["O", 0.9418, 0.6842, 0.7971], ["Al", 0.162, 0.6007, 0.9364], ["O", 0.8581, 0.6699, 0.6467], ["O", 0.2521, 0.5018, 0.8282], ["O", 0.5426, 0.3032, 0.9121], ["O", 0.7938, 0.8611, 0.8003], ["Ga", 0.6809, 0.4757, 0.8929], ["O", 0.5171, 0.6805, 0.6992], ["Al", 0.5326, 0.3197, 0.8241], ["Ga", 0.8632, 0.4886, 0.7887], ["Ga", 0.7897, 0.2704, 0.8811], ["Al", 0.3791, 0.7039, 0.8265], ["O", 0.5008, 0.3557, 0.7478], ["O", 0.6852, 0.6258, 0.7613], ["O", 0.6821, 0.3362, 0.6471], ["O", 0.1624, 0.9915, 0.689], ["O", 0.4633, 0.8759, 0.8504], ["O", 0.4986, 0.1665, 0.6876], ["Al", 0.6715, 0.4836, 0.7365], ["Ga", 0.1211, 0.802, 0.8187], ["O", 0.3202, 0.8325, 0.6943], ["Ga", 0.8576, 0.521, 0.6737], ["O", 0.5342, 0.399, 0.8602], ["O", 0.8729, 0.3638, 0.6915], ["O", 0.9383, 0.3777, 0.801], ["O", 0.3321, 0.6637, 0.6448], ["Al", 0.3945, 0.4609, 0.8442], ["O", 0.0016, 0.001, 0.646], ["O", 0.6878, 0.0205, 0.692], ["O", 0.7182, 0.1446, 0.9113], ["O", 0.5279, 0.9132, 0.7567], ["O", 0.5087, 0.4901, 0.9627], ["O", 0.3478, 0.1778, 0.9642], ["O", 0.1642, 0.479, 0.9122], ["O", 0.0047, 0.693, 0.6953], ["Al", 0.8594, 0.3394, 0.7318], ["O", 0.8277, 0.9035, 0.9232], ["O", 0.019, 0.5201, 0.9619], ["O", 0.3226, 0.175, 0.6458], ["O", 0.7664, 0.9314, 0.8644], ["O", 0.4639, 0.4323, 0.8088], ["O", 0.1569, 0.1431, 0.747], ["O", 0.6659, 0.6242, 0.9055], ["Al", 0.1845, 0.4879, 0.7358], ["O", 0.1373, 0.3033, 0.6481], ["Ga", 0.3248, 0.307, 0.7343], ["Al", 0.1975, 0.8753, 0.8918], ["Al", 0.4492, 0.3293, 0.9421], ["Ga", 0.4348, 0.8365, 0.9365], ["O", 0.7317, 0.0594, 0.8073], ["Al", 0.9069, 0.0718, 0.9422], ["Ga", 0.0469, 0.3882, 0.6716], ["O", 0.2568, 0.78, 0.9163], ["O", 0.8195, 0.1476, 0.9641], ["O", 0.8329, 0.4565, 0.8833], ["O", 0.0156, 0.1585, 0.911], ["O", 0.6346, 0.8089, 0.9646], ["O", 0.3893, 0.1353, 0.8265], ["Al", 0.1799, 0.118, 0.8306], ["Al", 0.1649, 0.7677, 0.7175], ["O", 0.6332, 0.1817, 0.8513], ["Al", 0.1601, 0.1532, 0.673], ["Al", 0.7661, 0.2306, 0.8209], ["O", 0.8336, 0.4829, 0.7474], ["O", 0.0549, 0.8887, 0.909], ["O", 0.6926, 0.3501, 0.8066], ["O", 0.3481, 0.0561, 0.8827]]}, "definitions": "The barrier for holes is the channel's valence edge less the insulator's, and that for electrons is the insulator's conduction edge less the channel's. By our own rule, the glass's valence edge passes over one filled level for every 20 anions, which in oxides usually puts it 0.2 to 0.7 eV under the highest, and with nitrogen can put it further. Its conduction edge passes over up to as many empty levels that are spread over fewer than ten atoms.", "run_times": ["r²SCAN and HSE06 on the channel's crystal (8 atoms): 8 s on 16 vCPUs (Intel Xeon).", "melt, quench and vibrations of the glass with PET-MAD, 6 runs (125 atoms): 2,132 to 4,314 s each on 4 vCPUs (AMD EPYC).", "r²SCAN relaxation of the glass in the DFT code, 6 runs (125 atoms): 94 to 353 s each on 16 vCPUs (AMD EPYC, Intel Xeon).", "levels of the glass in the DFT code, once with HSE06 and twice with dielectric-dependent PBE0, 6 runs (125 atoms): 272 to 484 s each on 16 vCPUs (AMD EPYC, Intel Xeon).", "melt and quench of the insulator on the channel with PET-MAD, 10 runs (295 atoms): 726 to 2,389 s each on 16 vCPUs (AMD EPYC, Intel Xeon).", "r²SCAN relaxation of the stack in the DFT code, 10 runs (391 atoms): 190 to 354 s each on 16 vCPUs (Intel Xeon)."]}